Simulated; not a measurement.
{"formula": "C10H17N3PbS2", "space_group": "P-1", "property": "orbital make-up of the electronic states", "method": {"name": "r²SCAN+rVV10, with Löwdin's projections of the states", "program": "our DFT code", "known_error": "In our tests on 61 crystals, our DFT code and VASP agreed within 0.05 eV on a centre and 1 point on a share nine times in ten, but another choice of orbitals often changes a share by 10 to 60% of itself, and typically moves a centre by 0.1 eV, or by 0.3 for an early metal's d and 0.7 for a metal's p."}, "notes": ["Our DFT code projects the states on free atoms' orbitals, made orthogonal by Löwdin's method, and our own script averages over energy, so counts and shares are approximate.", "A shell's centre is the mean energy of the middle 80% of its filled states, over all its element's atoms, and its marks are the means around their 10% and 90% points. Its count includes its share of the bonds, so a formally empty shell has one too.", "Energies are from the valence-band top, and states are counted down to −12 eV, or −17 for Pb 6s. A shell may have gaps between its marks, so its centre is a mean and needn't be a level. Weight in a distant band can pull a mark far out, and the centre too.", "The shares of the highest filled and the lowest empty state are means over any states that are degenerate with them. Those within 0.3 eV can differ, since a flatter band nearby can outweigh that state.", "The rest of the states lies in shells that aren't named, such as most elements' outer s, or in no orbital, as between the atoms.", "These states are calculated without spin–orbit coupling, which would split Pb 6p.", "The remaining notes are on the crystal's structure and ground state.", "The gap in r²SCAN+rVV10 is typically 20 to 30% too narrow, by our tests.", "With spin–orbit coupling a gap in r²SCAN+rVV10 is usually too narrow, so it needn't be nearer the real one than the gap without."], "caution": "Some of these results are doubtful; see the notes after them.", "structure": {"cell": {"a": 7.243, "b": 10.123, "c": 10.185, "alpha": 59.26, "beta": 88.19, "gamma": 85.33}, "sites": [["N", "2i", 0.0686, 0.1144, 0.1752], ["N", "2i", 0.2247, 0.3756, 0.163], ["N", "2i", 0.4196, 0.3087, 0.4342], ["H", "2i", 0.0239, 0.2725, 0.9362], ["H", "2i", 0.0582, 0.927, 0.7856], ["H", "2i", 0.083, 0.6753, 0.937], ["H", "2i", 0.101, 0.2248, 0.6729], ["H", "2i", 0.1021, 0.4185, 0.1838], ["H", "2i", 0.1427, 0.0428, 0.1475], ["H", "2i", 0.1896, 0.4781, 0.9222], ["H", "2i", 0.1981, 0.4213, 0.7243], ["H", "2i", 0.3357, 0.306, 0.0156], ["H", "2i", 0.254, 0.5161, 0.3246], ["H", "2i", 0.3629, 0.5828, 0.0599], ["H", "2i", 0.2947, 0.792, 0.0686], ["H", "2i", 0.3814, 0.3005, 0.5346], ["H", "2i", 0.3774, 0.853, 0.262], ["H", "2i", 0.4418, 0.7246, 0.5585], ["H", "2i", 0.5047, 0.4072, 0.1463], ["H", "2i", 0.4931, 0.5412, 0.2963], ["Pb", "2i", 0.2481, 0.1092, 0.3991], ["C", "2i", 0.0436, 0.2711, 0.0432], ["C", "2i", 0.0558, 0.6139, 0.5308], ["C", "2i", 0.0553, 0.3453, 0.5968], ["C", "2i", 0.1108, 0.4565, 0.6254], ["C", "2i", 0.2067, 0.3638, 0.0267], ["C", "2i", 0.3765, 0.4647, 0.1584], ["C", "2i", 0.3852, 0.4668, 0.3059], ["C", "2i", 0.3853, 0.8836, 0.0376], ["C", "2i", 0.4522, 0.9633, 0.8875], ["C", "2i", 0.4326, 0.9181, 0.1473], ["S", "2i", 0.1179, 0.7494, 0.5777], ["S", "2i", 0.3964, 0.9097, 0.7552]], "relaxed_in": "r²SCAN+rVV10", "starting_structure": "a measured one from the Crystallography Open Database"}, "values": {"filled_shells": {"N 2p": {"electrons_per_atom": 3.8, "centre_eV": -6.18, "lower_mark_eV": -9.7, "upper_mark_eV": -2.3}, "H 1s": {"electrons_per_atom": 0.6, "centre_eV": -6.95, "lower_mark_eV": -10.9, "upper_mark_eV": -3.9}, "Pb 6s": {"electrons_per_atom": 1.9, "centre_eV": -6.91, "lower_mark_eV": -9.0, "upper_mark_eV": -1.5}, "Pb 6p": {"electrons_per_atom": 1.3, "centre_eV": -3.14, "lower_mark_eV": -6.5, "upper_mark_eV": -1.4}, "C 2p": {"electrons_per_atom": 2.8, "centre_eV": -6.16, "lower_mark_eV": -10.0, "upper_mark_eV": -2.8}, "S 3p": {"electrons_per_atom": 4.5, "centre_eV": -2.28, "lower_mark_eV": -5.8, "upper_mark_eV": -0.5}}, "shares_within_0.3_eV_of_the_valence_band_top_percent": {"S 3p": 60, "C 2p": 26, "Pb 6s": 5, "N 2p": 3, "Pb 6p": 2, "H 1s": 1, "the rest": 2}, "shares_within_0.3_eV_of_the_conduction_band_bottom_percent": {"C 2p": 67, "Pb 6p": 15, "S 3p": 3, "H 1s": 3, "N 2p": 1, "the rest": 10}, "shares_of_the_highest_filled_state_percent": {"S 3p": 63, "C 2p": 26, "Pb 6s": 6, "N 2p": 2, "H 1s": 1, "the rest": 2}, "shares_of_the_lowest_empty_state_percent": {"C 2p": 59, "Pb 6p": 24, "S 3p": 4, "H 1s": 3, "N 2p": 1, "the rest": 10}}, "ground_state": {"method": "r²SCAN+rVV10", "program": "our DFT code", "energy_above_hull_meV_per_atom": 140, "magnetic_order": "none"}, "notes_on_the_results": {"notes": ["What a shell has below the lowest energy that is counted, as in the 2s bands of N, O and F, is left out, so its count can be short. That limit may run through a band here, so the marks and centres of H 1s may depend on it.", "The remaining notes are on the crystal's structure and ground state.", "Its volume ends 5% smaller than in the measured structure from which it began. The calculation leaves out thermal and zero-point expansion."]}, "run_times": {"this_property": ["Our DFT code, r²SCAN+rVV10 single point with density of states (66 atoms, 36 k-points, 392-point k-mesh for the density of states): 2.5 min on 16 vCPUs (AMD EPYC)."]}}